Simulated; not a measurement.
{"formula": "SrBi2Te4", "space_group": "R-3m", "property": "lattice thermal conductivity", "of": {"temperature_K": 600}, "method": {"name": "the phonons' Boltzmann equation with three-phonon, four-phonon and isotope scattering, and wave-like tunnelling between branches, on forces from r²SCAN+rVV10", "program": "The DFT code, phono3py 4.13 and FourPhonon 1.3, with our own scripts for the force constants", "known_error": "In our tests near 300 K, some in PBEsol, crystals that were too anharmonic for this method or had imaginary modes came out at 0.3 to 4 times the measured value."}, "notes": ["The crystal is taken as perfectly ordered, and any mixing of its elements on one kind of site, as in a solid solution, would usually lower the conductivity, and greatly if their masses differ widely.", "An element's sites are numbered in the order in which the structure lists them.", "Wavevectors q are in the reciprocal axes of the conventional cell.", "The vibrations are calculated without spin–orbit coupling, which can shift them with such heavy atoms.", "The remaining notes are on the crystal's structure and ground state.", "Without spin–orbit coupling, the gap in r²SCAN+rVV10 of a compound of Pb, Bi or Po can be far wider than the real one, as it is in PbTe and Bi₂Te₃.", "With spin–orbit coupling a gap in r²SCAN+rVV10 is usually too narrow, so it needn't be nearer the real one than the gap without."], "caution": "Some of these results are doubtful; see the notes after them.", "values": {"conductivity_W_per_m_K": null}, "structure": {"cell": {"a": 4.482, "c": 43.178}, "sites": [["Sr", "3a", 0, 0, 0], ["Bi", "6c", 0, 0, 0.4273], ["Te", "6c", 0, 0, 0.1322], ["Te", "6c", 0, 0, 0.2864]], "relaxed_in": "r²SCAN+rVV10", "starting_structure": "a calculated one, made by putting other elements into a structure from the Materials Project or the Crystallography Open Database and relaxing it with the learned potential PET-OMat"}, "ground_state": {"method": "r²SCAN+rVV10", "program": "dft", "energy_above_hull_meV_per_atom": 39, "magnetic_order": "none"}, "notes_on_the_results": {"notes": ["The conductivity isn't settled, since in displacements as large as thermal motion's at 600 K the cubic forces are 31.0% of the harmonic ones, and we trust force constants of the lattice at rest only up to 30%. Its phonons' widths are on average 4.4% of their frequencies. The fitted force constants give no imaginary phonon.", "The solution itself came to 0.94 W/(m K), as a mean over directions. That and the figures below may be far off, and count as no values. In our tests, crystals that were too anharmonic mostly came out at 0.4 to 0.9 times their measured conductivities, but CuI at 4 times. The force constants were fitted to the forces in 114 randomly displaced supercells, with Born charges found by perturbation theory with r²SCAN.", "By direction, the solution came to 1.19 W/(m K) in the plane of a and b, and 0.46 along c. The lowest isn't settled, since much of it is tunnelling between modes, which this method overestimates across weakly bound layers or chains.", "The heat capacity is 1.15 MJ/(m³ K). In displacements as large as classical thermal motion's, the cubic forces are 31% of the harmonic ones. The strongest bonds set that figure, which says little of a loosely held atom. Over all the modes, most of which carry little heat, the phonons' widths are on average 4.4% of their frequencies. Four-phonon collisions make 14% of the scattering of those that carry the heat.", "Half of the heat is carried by phonons below 29 cm⁻¹, and nine tenths below 67, in a spectrum that reaches 168. Half is carried by free paths of over 14 nm, in modes that hold 1.9% of the heat capacity. Half is carried by phonons that are faster than 1.3 km/s, and half by those that live longer than 11 ps. These medians follow whichever modes still carry the heat, so more scattering can raise them.", "By frequency, in steps of 20 cm⁻¹ from zero, the shares of the heat are 30, 41, 18, 4, 3 and 3%, with 2% above 120. By branch, counted from the lowest at each wavevector, the first 6 carry 28, 21, 19, 7, 6 and 6%, and the other 15 together 12%.", "These are the 8 modes with the largest shares of the heat on this mesh of 1,521 wavevectors, each with its number of equivalent wavevectors, its frequency, speed and lifetime, and their joint share: branch 3 at q = (0, 1/13, 1/3), ×6, 19 cm⁻¹, 2.8 km/s, 31 ps, 3.6%; branch 3 at q = (1/13, 0, 0), ×6, 20 cm⁻¹, 3.0 km/s, 18 ps, 2.9%; branch 2 at q = (1/13, 0, 1/3), ×6, 11 cm⁻¹, 1.7 km/s, 51 ps, 2.2%; branch 1 at q = (1/13, 0, 1/3), ×6, 10 cm⁻¹, 1.5 km/s, 54 ps, 2.0%; branch 2 at q = (1/13, 0, 2/3), ×6, 11 cm⁻¹, 1.3 km/s, 96 ps, 1.9%; branch 1 at q = (1/13, 0, 0), ×6, 11 cm⁻¹, 1.9 km/s, 27 ps, 1.9%; branch 3 at q = (0, 0, 1/3), ×2, 6 cm⁻¹, 2.3 km/s, 180 ps, 1.8%; branch 2 at q = (1/13, 0, 0), ×6, 12 cm⁻¹, 1.9 km/s, 22 ps, 1.5%. The modes nearest Γ also stand for the longer waves that the mesh misses, so their shares, and those of the lowest frequencies, depend on the mesh.", "It would be 16% higher without four-phonon scattering, the same with one isotope of each element, and 2% lower by relaxation times, which treat every collision as resisting the flow. Tunnelling between modes gives 14% of it, or 0.14 W/(m K), which is left out of the shares of the heat above. Our own correction for the longest sound waves, which phono3py's mesh samples poorly, gives 6% of the conductivity. In grains of 100 nm, whose walls scatter every phonon, it is 0.77 W/(m K), or 82% as much. That includes 0.13 W/(m K) of tunnelling, which was calculated again with the walls' scattering added to the modes' widths. Of the heat in those grains, tunnelling aside, half is carried below 33 cm⁻¹ and nine tenths below 77, and the lowest three branches carry 63%. Tunnelling isn't calculated again for the mean values without four-phonon scattering and with one isotope of each element, but is held at 0.14 W/(m K).", "By the fitted force constants, the lowest optical mode at Γ is 27 cm⁻¹, moving the atoms mostly perpendicular to c, with 69% of its kinetic energy on Bi and 31% on Te (25% on Te1); and the lowest mode of the waves that double the cell, at q = (0, 0, 3/2), is 15 cm⁻¹, moving the atoms mostly perpendicular to c, with 48% of its kinetic energy on Bi and 44% on Te (22% on Te2 and 22% on Te1). Under 40 cm⁻¹ the fit can be off by tens of cm⁻¹, and can hide a weak instability. A mode can be low because its atoms are heavy, so these shares needn't show which atom is held most loosely.", "At 600 K its phonons are strongly damped. Heat then also shifts their frequencies, which is left out, and can change the value by a third or more.", "A separate calculation of its harmonic spectrum, by frozen waves, found no imaginary mode at its own wavevectors."]}, "run_times": {"this_property": ["Drawing of randomly displaced supercells: 1 s on 4 vCPUs (AMD EPYC).", "r²SCAN+rVV10 single point, 118 runs: from 7 s (35 atoms, 4 k-points) to 30 s (35 atoms, 20 k-points) on 16 vCPUs (AMD EPYC), summing to 25 min.", "r²SCAN DFPT permittivity and Born charges with their ground state (7 atoms, 98 k-points, 392-point k-mesh for the density and further k-points of its own for the field's response): 3.9 min on 4 vCPUs (Intel Xeon 6975P-C).", "phono3py and FourPhonon, phonon Boltzmann transport with three-phonon scattering and randomly sampled four-phonon processes, after a fit of force constants to given forces (7 atoms, 1,521 three-phonon q-points): 3.5 min on 16 vCPUs (AMD EPYC).", "Together these used 7.9 vCPU-hours."]}}